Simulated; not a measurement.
{"formula": "TlHgCl3", "space_group": "Pnma", "property": "electric field gradients and quadrupole couplings", "method": {"name": "r²SCAN+rVV10", "program": "dft", "known_error": "These runs use's own PAW data, which differ from the ground state's."}, "notes": ["The gradients are for atoms at rest. Vzz is the tensor's principal value of largest size. A coupling is the size of eQVzz/h, for the isotope's tabulated quadrupole moment Q (Stone, IAEA, INDC(NDS)-0833, 2021). A site's number counts its element's sites in the structure's order.", "Spin–orbit coupling is left out, which can move the gradients at and beside Tl and Hg. In our tests it moved some heavy elements' by next to nothing, and Bi's in Bi₂Se₃ by over half.", "We haven't compared a gradient at Tl and Hg with measurement, so the known error doesn't cover it.", "The remaining notes are on the crystal's structure and ground state.", "Without spin–orbit coupling, the gap in r²SCAN+rVV10 of a halide of Tl or Pb is typically about 10% too narrow."], "values": {"sites": {"Tl": {"Vzz_1e21_V_per_m2": -3.36, "asymmetry": 0.39}, "Hg": {"Vzz_1e21_V_per_m2": -31.4, "asymmetry": 0.32, "Vzz_axis": "towards a neighbouring Cl", "isotope": "201Hg", "quadrupole_coupling_size_MHz": 294, "highest_NQR_line_MHz": 149}, "Cl1": {"Vzz_1e21_V_per_m2": 15.4, "asymmetry": 0.15, "isotope": "35Cl", "quadrupole_coupling_size_MHz": 30.4, "highest_NQR_line_MHz": 15.2}, "Cl2": {"Vzz_1e21_V_per_m2": -6.52, "asymmetry": 0.64, "isotope": "35Cl", "quadrupole_coupling_size_MHz": 12.9, "highest_NQR_line_MHz": 6.87}, "Cl3": {"Vzz_1e21_V_per_m2": 13.1, "asymmetry": 0.04, "isotope": "35Cl", "quadrupole_coupling_size_MHz": 25.9, "highest_NQR_line_MHz": 12.9}}}, "structure": {"cell": {"a": 8.911, "b": 4.275, "c": 14.072}, "sites": [["Tl", "4c", 0.0601, 0.25, 0.1704], ["Hg", "4c", 0.3268, 0.25, 0.95], ["Cl", "4c", 0.2201, 0.25, 0.7909], ["Cl", "4c", 0.3441, 0.25, 0.5134], ["Cl", "4c", 0.4594, 0.25, 0.1044]], "relaxed_in": "r²SCAN+rVV10", "starting_structure": "a calculated one from the Materials Project"}, "ground_state": {"method": "r²SCAN+rVV10", "program": "dft", "energy_above_hull_meV_per_atom": 0, "magnetic_order": "none"}, "run_times": {"this_property": ["r²SCAN+rVV10 single point with electric field gradients (20 atoms, 72 k-points): 54 s on 4 vCPUs (Intel Xeon)."]}}